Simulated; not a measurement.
{"formula": "SrZrNbIr2", "space_group": "I-4m2", "property": "plasma frequency and Fermi velocity", "method": {"name": "r²SCAN", "program": "The DFT code and BoltzTraP2 26.3.1", "known_error": "In our tests on 28 metals, its plasma frequencies missed the measured ones by 13% in the median and were mostly too high, most of all in the magnets Fe and FeSn, at 1.7 and 2.6 times the measured."}, "notes": ["BoltzTraP2 interpolated the bands from 399 irreducible k-points. The sums over the Fermi surface are at 300 K, without spin–orbit coupling. The plasma frequency is Drude's, unscreened. All electrons are taken to have one mean free path λ, which isn't calculated. Correlations that make electrons heavier are left out."], "structure": {"cell": {"a": 4.543, "c": 10.714}, "sites": [["Sr", "2a", 0, 0, 0], ["Zr", "2c", 0, 0.5, 0.25], ["Nb", "2d", 0, 0.5, 0.75], ["Ir", "4e", 0, 0, 0.3769]], "relaxed_in": "r²SCAN", "starting_structure": "a calculated one from the Alexandria database"}, "values": {"plasma_frequency_eV": 3.04, "rms_fermi_velocity_1e5_m_per_s": 3.79, "resistivity_times_mean_free_path_1e-16_ohm_m2": 21.1, "lowest_plasma_frequency_eV": 3.0, "highest_plasma_frequency_eV": 3.12, "resistivity_times_mean_free_path_along_best_axis_1e-16_ohm_m2": 18.0, "resistivity_times_mean_free_path_along_worst_axis_1e-16_ohm_m2": 23.2}, "ground_state": {"method": "r²SCAN", "program": "dft", "energy_above_hull_meV_per_atom": 14, "magnetic_order": "none"}, "notes_on_the_results": {"notes": ["The plasma frequency is 3.00 eV in the ab plane and 3.12 along c, with a root mean square of 3.04. On their own k-mesh, these sums have 0.54 states per eV and atom at the Fermi level.", "The resistivity times λ is 23.2 × 10⁻¹⁶ Ω m² in the ab plane and 18.0 along c, with a harmonic mean of 21.1."]}, "run_times": {"this_property": ["r²SCAN single point with band energies, 4 runs (5 atoms, 400 k-points): from 16 s (bands at 66 k-points) to 36 s (bands at 320 k-points) on 4 vCPUs (AMD EPYC), summing to 1.9 min.", "r²SCAN single point with band energies (5 atoms, 400 k-points, bands at 399 k-points): 10 s on 16 vCPUs (AMD EPYC).", "BoltzTraP2, band interpolation and Boltzmann transport, 3 runs (5 atoms, 3 bands): from 3 s (66 irreducible k-points) to 4 s (399 irreducible k-points) on 4 vCPUs, summing to 10 s.", "Together these used 11 vCPU-minutes."]}}